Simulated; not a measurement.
{"formula": "VCr2", "space_group": "I4/mmm", "property": "electric field gradients and quadrupole couplings", "method": {"name": "r²SCAN", "program": "dft", "known_error": "In our tests on 74 crystals, none a known magnet or with a U, 83 quadrupole couplings lay typically 10% from the measured ones, but small ones can be far off, and in four salts with nearly degenerate d orbitals Fe's Mössbauer splittings were mostly 1.6 to 3 times too large."}, "notes": ["The gradients are for atoms at rest. Vzz is the tensor's principal value of largest size. A coupling is the size of eQVzz/h, for the isotope's tabulated quadrupole moment Q (Stone, IAEA, INDC(NDS)-0833, 2021).", "The gradients are those of the magnetic state, whose order, uneven filling of the orbitals or slight distortion can give a site a gradient or an asymmetry that the structure's symmetry forbids. Where it makes a site's atoms differ, the largest is given. An NQR line leaves out the hyperfine field of that order, which would split it.", "The remaining notes are on the crystal's structure and ground state.", "r²SCAN puts the magnetic metals Cr, Fe and Co too low in energy beside many of their compounds, so one that has been made can seem unstable, most of all where that element is among its competing phases.", "r²SCAN can give a metal moments that are too large, or that the real one lacks, and can choose the wrong order."], "caution": "Some of these results are doubtful; see the notes after them.", "values": {"sites": {"V": {"Vzz_1e21_V_per_m2": 1.03, "asymmetry": 0.0, "Vzz_axis": "along c", "isotope": "51V", "quadrupole_coupling_size_MHz": 1.29, "highest_NQR_line_MHz": 0.277}, "Cr": {"Vzz_1e21_V_per_m2": -0.18, "asymmetry": 0.0, "isotope": "53Cr", "quadrupole_coupling_size_MHz": 0.637, "highest_NQR_line_MHz": 0.318}}}, "structure": {"cell": {"a": 2.934, "c": 8.89}, "sites": [["V", "2a", 0, 0, 0], ["Cr", "4e", 0, 0, 0.3311]], "relaxed_in": "r²SCAN", "starting_structure": "a calculated one from the Open Quantum Materials Database"}, "ground_state": {"method": "r²SCAN", "program": "dft", "energy_above_hull_meV_per_atom": 32, "magnetic_order": "antiferromagnetic"}, "notes_on_the_results": {"notes": ["By Löwdin's projections, V's d orbitals hold 3.92 electrons, and dxy + dx²−y² − (dxz + dyz)/2 − dz² is +0.03, with z along the axis of Vzz. These counts move charge from anions to cations, so they compare only between sites with like neighbours, and to about 0.03 electron. A positive imbalance makes Vzz more positive, but uneven p orbitals, which aren't counted, often outweigh it.", "At Cr, a coarser mesh of k-points may change the gradient by up to a quarter, or by 0.04 × 10²¹ V/m² where it is small."]}, "run_times": {"this_property": ["r²SCAN single point with electric field gradients (6 atoms, 5,292 k-points, spin-polarised): 28 s on 16 vCPUs (AMD EPYC).", "r²SCAN single point with electric field gradients (6 atoms, 2,250 k-points, spin-polarised): 38 s on 4 vCPUs (AMD EPYC).", "r²SCAN single point (6 atoms, 1,152 k-points, spin-polarised): 29 s on 4 vCPUs (AMD EPYC).", "Together these used 12 vCPU-minutes."]}}